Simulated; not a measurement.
{"material": "amorphous B₅₅Mg₂₉Ca₁₆ oxide", "family": "silicate glasses and oxynitrides", "design": {"base": "B", "second": "Mg", "second_percent": 29, "third": "Ca", "third_percent": 16, "fourth": null, "fourth_percent": 0, "nitrogen": 0}, "nominal_atomic_percent": {"B": 24.18, "Ca": 7.03, "Mg": 12.75, "O": 56.04}, "method": "One cell of this glass, which learned potentials quenched from the melt and DFT then relaxed. One cell's values scatter about the glass's. Springs kept the hot anions from pairing. So fast a quench leaves more disorder than a real glass has, and the composition may really crystallise or unmix. VASP then calculated the cells in r²SCAN+rVV10 at one k-point, without spin. A cell counts as relaxed if no force is over 0.15 eV/Å. A learned potential proposes how the ions follow a strain or a field, and directions in which it slides are pinned. That can leave one cell's modulus a fifth too high. The moduli are Voigt's averages, an upper bound. Neighbours are counted within 1.32 times the cation's usual distance to its three nearest anions, and their means are over the cations. The mean bond length averages each kind of bond's median. The formation energy is from the elements' crystals and molecules, whose runs had their own cutoff and k-meshes, with no correction. The electrons' responses are plain r²SCAN's. The spectrum is of independent electrons on a finer mesh, with the empty bands raised by HSE06's shift. Tauc's line is fitted where α is 30,000 to 200,000 per cm, and no gap is given where it ends well below the cells' lowest transitions. The index is at 633 nm, from ε∞ in a finite field, with that spectrum's dispersion.", "check_against_measurements": {"summary": "Against measurements on dense films and bulk glasses of oxides and oxynitrides, this method's mean error, and its root-mean-square error in a change, were: density 1% low and 5% (45 cases); Young's modulus 18% low and 21% (29 cases); index 1% high and 3% (34 cases); dielectric constant κ 3% low and 37% (76 cases); Tauc gap 13% low and 23% (31 cases, and 1 with no value). Over amorphous materials of all sorts, they were 1% high and 2% for 50 bond lengths, and 1% high and 13% for 53 coordination numbers. No formation energy or thermal conductivity was compared.", "properties": {"density": {"bar": "met", "least_change_taken_as_resolved": "12%"}, "Young's modulus": {"bar": "missed, with an error in a change of 21% (23% among films), against a bar of 11% and 64% for predicting no change", "least_change_taken_as_resolved": "26%"}, "refractive index": {"bar": "missed, with an error in a change of 4.1% among films, against a bar of 3.5% and 19% for predicting no change", "least_change_taken_as_resolved": "7%"}, "dielectric constant κ": {"bar": "missed, with an error in a change of 37% (45% among films), against a bar of 15% and 90% for predicting no change", "least_change_taken_as_resolved": "57%"}, "Tauc gap": {"bar": "missed, with an error in a change of 23%, against a bar of 9% and 39% for predicting no change", "least_change_taken_as_resolved": "26%"}, "mean bond length": {"bar": "missed, with an error in a change of 2.7% among films, against a bar of 2% and 22% for predicting no change", "least_change_taken_as_resolved": "4%"}, "mean coordination number": {"bar": "missed, with an error in a change of 13% (15% among films), against a bar of 10% and 69% for predicting no change", "least_change_taken_as_resolved": "17%"}}}, "atoms_in_the_cell": {"B": 24, "Ca": 7, "Mg": 12, "O": 55}, "density_g_per_cm3": 2.581, "youngs_modulus_gpa": 70.4, "mean_coordination": 4.163, "mean_bond_length_angstrom": 1.871, "formation_energy_ev_per_atom": -2.816, "static_dielectric_constant": 7.297, "refractive_index": 1.606, "tauc_gap_ev": 6.776, "bulk_modulus_gpa": 54.12, "shear_modulus_gpa": 27.431, "electronic_dielectric_constant": 2.543, "hse06_gap_between_levels_at_gamma_ev": 6.29, "failures": [], "structure_from_the_learned_potential": {"cubic_cell_side_angstrom": 10.354, "positions_angstrom": {"B": [[1.265, 7.623, 6.333], [9.102, 4.108, 7.309], [0.568, 2.391, 6.491], [3.583, 5.639, 1.136], [9.711, 0.983, 0.607], [9.862, 4.34, 2.608], [4.44, 9.03, 4.937], [2.307, 8.938, 3.604], [1.669, 9.407, 10.013], [3.765, 2.97, 6.419], [1.086, 5.609, 9.227], [6.54, 4.403, 9.498], [2.028, 1.075, 0.72], [8.289, 1.408, 5.589], [7.538, 9.119, 8.839], [6.123, 10.061, 2.502], [1.648, 6.831, 2.49], [6.854, 5.233, 7.259], [7.576, 8.658, 0.977], [6.463, 7.506, 4.338], [4.075, 1.667, 8.55], [8.445, 3.404, 4.148], [4.164, 3.779, 3.981], [2.923, 7.354, 8.288]], "Ca": [[0.64, 1.438, 3.422], [4.645, 2.216, 0.924], [6.648, 4.891, 1.925], [7.077, 1.841, 8.594], [9.059, 6.644, 4.801], [2.586, 10.194, 6.756], [1.515, 4.573, 5.116]], "Mg": [[0.055, 2.501, 9.113], [5.411, 7.984, 7.445], [5.951, 2.094, 4.277], [10.037, 9.946, 7.343], [3.131, 4.259, 8.85], [9.984, 8.048, 9.756], [1.879, 3.805, 1.138], [8.949, 5.093, 10.058], [4.384, 6.504, 3.398], [4.8, 9.544, 10.191], [10.206, 8.829, 2.1], [6.877, 9.897, 5.802]], "O": [[3.229, 9.511, 4.486], [9.009, 2.262, 4.733], [6.193, 0.24, 3.764], [3.617, 4.485, 0.414], [6.891, 8.957, 10.112], [1.327, 9.425, 8.713], [4.832, 3.314, 2.914], [6.317, 4.217, 8.099], [1.154, 4.268, 9.581], [9.1, 4.613, 1.549], [10.243, 3.677, 6.617], [1.234, 9.618, 3.273], [7.243, 3.41, 3.646], [0.366, 6.909, 2.828], [0.748, 1.369, 0.206], [5.241, 0.094, 1.55], [0.699, 6.479, 5.936], [0.71, 3.717, 2.659], [8.924, 3.683, 8.577], [2.58, 7.632, 6.981], [3.226, 2.376, 9.292], [4.843, 9.413, 6.149], [7.4, 8.161, 5.025], [6.209, 6.329, 6.976], [0.449, 1.485, 7.495], [1.073, 8.589, 0.546], [4.04, 1.784, 7.128], [3.971, 8.012, 8.854], [2.662, 10.296, 0.207], [8.757, 8.029, 0.947], [8.868, 9.09, 8.663], [1.382, 2.226, 5.44], [8.175, 4.952, 6.701], [4.65, 6.314, 1.524], [2.62, 7.643, 3.153], [7.02, 1.709, 6.013], [7.029, 9.022, 2.177], [3.133, 4.032, 6.906], [3.483, 4.934, 4.077], [5.006, 0.845, 9.09], [6.325, 3.311, 10.276], [2.216, 5.908, 1.59], [2.491, 1.89, 1.668], [2.328, 6.207, 8.901], [8.821, 0.232, 5.943], [6.712, 9.391, 7.824], [0.765, 8.858, 6.139], [9.588, 0.402, 1.798], [9.326, 4.495, 3.952], [10.276, 6.254, 9.211], [8.873, 1.377, 9.992], [5.108, 8.059, 4.238], [7.08, 5.541, 9.976], [6.539, 6.317, 3.724], [4.283, 2.898, 5.115]]}}, "structure_relaxed_by_dft": {"cubic_cell_side_angstrom": 10.327, "positions_angstrom": {"B": [[1.276, 7.601, 6.328], [9.087, 4.099, 7.289], [0.589, 2.379, 6.479], [3.583, 5.644, 1.114], [9.659, 0.963, 0.607], [9.837, 4.361, 2.598], [4.438, 9.036, 4.91], [2.29, 8.931, 3.598], [1.678, 9.362, 10.023], [3.755, 2.968, 6.398], [1.079, 5.592, 9.198], [6.509, 4.379, 9.453], [2.023, 1.077, 0.723], [8.286, 1.414, 5.564], [7.519, 9.094, 8.818], [6.113, 10.023, 2.514], [1.639, 6.812, 2.485], [6.826, 5.217, 7.216], [7.56, 8.618, 0.976], [6.455, 7.498, 4.317], [4.057, 1.655, 8.54], [8.427, 3.416, 4.137], [4.154, 3.777, 3.954], [2.925, 7.337, 8.278]], "Ca": [[0.64, 1.446, 3.402], [4.642, 2.185, 0.925], [6.62, 4.874, 1.909], [7.048, 1.812, 8.544], [9.039, 6.631, 4.833], [2.586, 10.178, 6.733], [1.504, 4.562, 5.077]], "Mg": [[0.053, 2.49, 9.103], [5.398, 7.972, 7.428], [5.934, 2.096, 4.271], [10.015, 9.92, 7.334], [3.116, 4.243, 8.829], [9.994, 8.034, 9.723], [1.888, 3.812, 1.145], [8.912, 5.106, 10.032], [4.369, 6.513, 3.377], [4.779, 9.491, 10.181], [10.151, 8.788, 2.119], [6.867, 9.882, 5.791]], "O": [[3.218, 9.516, 4.468], [9.002, 2.267, 4.704], [6.18, 0.235, 3.779], [3.628, 4.477, 0.407], [6.866, 8.923, 10.089], [1.319, 9.363, 8.72], [4.829, 3.305, 2.891], [6.286, 4.196, 8.051], [1.149, 4.249, 9.565], [9.062, 4.603, 1.539], [10.229, 3.663, 6.597], [1.2, 9.595, 3.282], [7.224, 3.408, 3.638], [0.356, 6.865, 2.844], [0.734, 1.357, 0.221], [5.217, 0.067, 1.566], [0.715, 6.448, 5.945], [0.709, 3.726, 2.657], [8.9, 3.674, 8.558], [2.595, 7.626, 6.967], [3.186, 2.355, 9.272], [4.834, 9.398, 6.134], [7.389, 8.145, 5.022], [6.181, 6.316, 6.932], [0.468, 1.471, 7.486], [1.085, 8.545, 0.593], [4.052, 1.788, 7.115], [3.974, 7.996, 8.852], [2.664, 10.264, 0.228], [8.741, 7.981, 0.932], [8.849, 9.046, 8.634], [1.404, 2.204, 5.425], [8.159, 4.944, 6.673], [4.64, 6.342, 1.501], [2.608, 7.634, 3.149], [7.014, 1.718, 5.996], [7.034, 8.995, 2.184], [3.114, 4.027, 6.888], [3.474, 4.935, 4.047], [4.978, 0.826, 9.09], [6.305, 3.282, 10.229], [2.209, 5.898, 1.575], [2.485, 1.901, 1.668], [2.325, 6.19, 8.879], [8.817, 0.237, 5.922], [6.694, 9.389, 7.802], [0.767, 8.836, 6.128], [9.537, 0.387, 1.802], [9.298, 4.517, 3.948], [10.241, 6.24, 9.168], [8.833, 1.349, 9.949], [5.102, 8.062, 4.207], [7.042, 5.525, 9.931], [6.526, 6.309, 3.696], [4.265, 2.892, 5.09]]}}, "run_times": ["melt and quench on the learned potential PET-MAD-S 1.6 (with VASP's single points, to correct its pressure), 6 runs (98 to 100 atoms): 5,791 to 6,666 s each on 4 vCPUs (AMD EPYC).", "r²SCAN+rVV10 relaxation in VASP, 6 runs (98 to 100 atoms): 277 to 809 s each on 16 vCPUs (AMD EPYC).", "r²SCAN response to a field in VASP, 4 runs (98 to 100 atoms): 579 to 1,231 s each on 16 vCPUs (AMD EPYC, Intel Xeon).", "r²SCAN+rVV10 force constants in VASP, 4 runs (98 to 100 atoms): 622 to 729 s each on 16 vCPUs (AMD EPYC).", "r²SCAN+rVV10 elastic constants in VASP, 6 runs (98 to 100 atoms): 655 to 1,081 s each on 16 vCPUs (AMD EPYC).", "HSE06 levels in VASP, 4 runs (98 to 100 atoms): 110 to 197 s each on 16 vCPUs (AMD EPYC, Intel Xeon).", "r²SCAN optical spectrum in VASP, 4 runs (98 to 100 atoms): 312 to 647 s each on 16 vCPUs (AMD EPYC, Intel Xeon)."]}